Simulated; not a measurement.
{"formula": "YPt2B", "space_group": "P6_222", "property": "barrier to an atom's migration", "of": {"atom": "Pt", "mechanism": "vacancy", "path": "the easiest"}, "method": {"name": "r²SCAN in a supercell, on paths from nudged elastic bands in the learned potential PET-MAD", "program": "The DFT code, with UPET 0.3.1 and ASE 3.30 for the paths", "known_error": ""}, "notes": ["The barrier is the least energy, above the lowest form of one isolated vacancy, at which the hops that were found join into an endless path. The energy to make the vacancy, its binding to other defects, and zero-point motion are left out.", "The supercell has 72 atoms and repeats every 9.2 Å, with the crystal's lattice held. The vacancy is neutral, since the crystal is a metal.", "The potential's own figures and the size corrections come from structures that the learned potential PET-MAD relaxed and DFT didn't. The potential was trained on r²SCAN.", "Only hops between Pt's own sites were tried, though in an alloy a path through another element's may be lower.", "Each energy has its own size correction, for the strain between the defect and its periodic copies, which the potential finds in a cell of 288 atoms.", "The search follows a limited number of forms and hops, and can miss a lower path.", "Fixed settings of the search for hops, unless a run says otherwise: BFGS relaxes the defect's forms to 0.015 eV/Å or for 150 steps, whichever comes first. Each hop is first relaxed halfway along, in up to 5 of the roomiest ways past the atoms in between. Only hops that may bear on a barrier, and a few more, get a band, by one of those ways. Another way gets one only if its middle lies below that band's top, so a lower way can be missed. A band starts with 5 to 9 images between its ends, and has springs of 1 eV/Å² and the improved tangent. FIRE moves it to 0.3 eV/Å or for 25 steps, and then, with its top image climbing and looser limits for the others, to 0.04 eV/Å or for 80 steps. A band that passes a resting place is split there. A top image that hasn't settled is then moved on its own, by BFGS. A hop is given up if its ends relax to other places, if over 0.12 eV/Å is left on its top image, or if an atom jumps over 2.2 Å between images. In a larger cell BFGS relaxes each form and saddle to 0.01 eV/Å or for 110 steps, with a saddle kept from moving along its unstable mode, or along its band if none is found. It counts as lost there if its fastest atom's distance to one of its 4 nearest neighbours changes by over 0.3 Å. Any band still running 120 minutes into the search is stopped, and so is any relaxation at 180 minutes.", "Fixed settings of the denser bands in PET-MAD: up to 12 hops that still have no saddle, and may decide the easiest path or the barrier that was asked for, get such bands from two starts, and keep the lower. Those have 7 to 35 images between their ends, whatever number the run has set, and springs of 5 eV/Å². FIRE moves them whole for up to 250 steps, and only then do their top images climb, by BFGS. They are given up 220 minutes into the search, and in this potential the search's other two limits on time are 180 minutes longer than usual.", "Fixed settings of DFT's correction of a hop: it takes up to 10 quasi-Newton steps, which start from the potential's force constants and move no atom over 0.2 Å. They end once the next is predicted to change the energy by under 0.02 eV, or 0.06 after the last that is allowed, and that change is added. A saddle whose first forces reach 0.15 eV/Å (rms) is also tested by a step off it, if any step is left.", "The values leave out spin–orbit coupling."], "values": {"barrier_eV": 1.79, "path_crosses_the_crystal": "along c", "hops_calculated_in_DFT": [{"between": "two Pt sites", "length_Å": 3.0, "direction": "along ⟨1 −1 2⟩", "saddle_above_the_lowest_form_eV": 1.79}], "neighbours_of_the_moving_atom": {"at_the_limiting_saddle": "1 B at 1.98 Å, 2 Pt at 2.72 Å and 2 Y at 2.77 Å", "nearest_other_atom_there": "Y at 3.26 Å", "nearest_B_there_had_they_not_moved": "1.84 Å", "nearest_B_when_it_is_on_its_lattice_site": "2 at 2.08 Å"}, "size_correction_in_the_barrier_eV": 0.01, "by_the_learned_potential_alone": {"barrier_eV": 1.52, "energies_along_the_limiting_hop_without_size_correction_eV": [0.01, 0.38, 1.22, 1.52, 1.3, 0.48, 0.0], "limiting_hop_bows_by_Å": 0.4}}, "structure": {"cell": {"a": 5.322, "c": 7.963}, "sites": [["Y", "3c", 0.5, 0, 0], ["Pt", "6i", 0.1525, 0.305, 0], ["B", "3d", 0.5, 0, 0.5]], "relaxed_in": "r²SCAN", "starting_structure": "a calculated one from the Materials Project"}, "ground_state": {"method": "r²SCAN", "program": "dft", "energy_above_hull_meV_per_atom": 0, "magnetic_order": "none"}, "notes_on_the_results": {"notes": ["On the potential's vacancy and saddle, r²SCAN found forces of 0.10 eV/Å (rms). Relaxing them in r²SCAN moved atoms by up to 0.06 Å. That took 1 step for the vacancy and 1 step for the saddle.", "Of 5 candidate hops, the potential has a finished band for each. With no correction for the cell's size, it has the limiting hop's top at 1.52 eV. The lowest hops that this calculation left to the potential are one of 2.81 Å along ⟨1 −1 0⟩, with its top at 1.60 eV; one of 3.21 Å in the ab plane, at 2.70 eV; one of 3.60 Å, at 2.97 eV.", "Joining hops into one network in all three directions takes 2.94 eV, by a calculation that rests partly on structures which only the potential relaxed.", "In the supercell the potential has 1.52 eV for the saddle that limits its own easiest path, and on the same structures, with no atom moved, a second potential, PET-OMat, has 1.40 eV."]}, "run_times": {"this_property": ["The learned potential PET-MAD, relaxations and nudged elastic bands for a vacancy's hops, then single points of the smaller cell in PET-OMat (71 atoms, at least 5 paths, minima and saddles relaxed again with 287 atoms): 2.5 min on 16 vCPUs (AMD EPYC).", "The learned potential PET-MAD, finite-difference Hessian to precondition DFT's steps, 2 runs (71 atoms): 61 to 62 s each on 4 vCPUs (AMD EPYC).", "r²SCAN single point, 4 runs (71 atoms, 75 k-points): 3.8 to 5.7 min each on 16 vCPUs (Intel Xeon), summing to 18 min.", "Together these used 5.6 vCPU-hours."]}}